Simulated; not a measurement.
{"formula": "AgMn3(BO3)4", "space_group": "R32", "property": "magnetic ground state among collinear orders", "method": {"name": "r²SCAN+U (U = 1.7 eV on Mn)", "program": "dft", "known_error": "On oxides and halides with a U in our tests, it told rightly whether a magnet has a net moment or is an antiferromagnet in 158 of 184, missed measured ordered moments by 0.3 μB on average, and gave an order to 10 of 11 that really have none. Its competing phases and elements may have used any of our builds. Put on one zero, their energies agreed within 0.13 meV per atom in nine of ten, but about one magnetic run in fifty ended in another state."}, "notes": ["The moments are spins alone, and a site's is that within a sphere whose radius is about 0.4 of its atom's shortest bond.", "A label such as O1 counts that element's sites, in the structure's order.", "The polarisation is averaged over about 0.1 eV."], "caution": "Some of these results are doubtful; see the notes after them.", "structure": {"cell": {"a": 9.43, "c": 7.482}, "sites": [["Ag", "3a", 0, 0, 0], ["Mn", "9d", 0.5501, 0, 0], ["B", "3b", 0, 0, 0.5], ["B", "9e", 0.4447, 0, 0.5], ["O", "9e", 0.5924, 0, 0.5], ["O", "9e", 0.8541, 0, 0.5], ["O", "18f", 0.0281, 0.2162, 0.1979]], "relaxed_in": "r²SCAN+U (U = 1.7 eV on Mn)", "starting_structure": "a calculated one from the Alexandria database"}, "values": {"magnetic_order": "ferromagnetic", "kind_of_order_is_decided_in_this_method": true, "net_moment_μB_per_formula_unit": 10.0, "magnetisation_T": 0.61, "site_moments_μB": {"Ag": -0.08, "Mn": 2.99, "O1": -0.05, "O2": -0.03}, "spin_polarisation_at_fermi_level_percent": 100, "whole_band_gap_of_the_insulating_spin_eV": 2.76, "list_of_orders": [{"order": "parallel spins", "energy_meV_per_magnetic_atom": 0}, {"order": "spins opposed in none of the Mn–Mn pairs at 3.14 Å and 2/3 at 4.33 Å", "energy_meV_per_magnetic_atom": 23}, {"order": "spins opposed in 1/3 of the Mn–Mn pairs at 3.14 Å and all at 4.33 Å", "energy_meV_per_magnetic_atom": 39}, {"order": "spins opposed in 1/3 of the Mn–Mn pairs at 3.14 Å and 1/3 at 4.33 Å", "energy_meV_per_magnetic_atom": 51}, {"order": "spins opposed in all of the Mn–Mn pairs at 3.14 Å and 1/3 at 4.33 Å", "energy_meV_per_magnetic_atom": 127}]}, "ground_state": {"method": "r²SCAN+U", "program": "dft", "energy_above_hull_meV_per_atom": 54}, "notes_on_the_results": {"notes": ["By their coarse meshes of k-points, the list's energies can be several meV off.", "This is the lowest state found from 14 collinear starts. The list's distances and energies, per Mn, are from rougher runs with fewer k-points, on the structure relaxed from parallel spins. With the two compared states relaxed and with the full k-points, the best other state (spins opposed in 2/3 of the pairs at 3.14 Å and 2/3 at 4.33 Å) lies 16.0 meV per Mn higher. The gap depends on the magnetic order: on the k-points of the final runs in r²SCAN+U, an order with opposed spins at +16.0 meV per Mn has a gap of about 0.8 eV, where the given order has none. The list leaves out further states, from +57 up.", "The best other state, which lay at +76 meV per Mn in the rougher runs, has relaxed into a structure that differs from the ground state's by a strain of up to 1.2% and shifts of up to 0.17 Å. A start with parallel spins that is relaxed from there reaches no clearly lower form.", "The electrons with a U may settle in several states, and this is the lowest that a search found in this cell.", "It is a half-metal, with its gap in the minority spin.", "The crystal comes out as a metal with its U, which suits insulators: a U favours moments, and an order of charges or orbitals that would open a gap can be missed."]}}